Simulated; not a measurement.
{"material": "amorphous Sn₅₃In₂₈Hf₁₉ oxide", "family": "amorphous oxide semiconductors", "design": {"base": "Sn", "second": "Hf", "second_percent": 19, "third": "In", "third_percent": 28, "fourth": null, "fourth_percent": 0}, "nominal_atomic_percent": {"Hf": 6.64, "In": 9.79, "O": 65.03, "Sn": 18.53}, "method": "The learned potential PET-MAD-S 1.6 cooled 6 melts of about 102 atoms (starting temperature 3400 to 4000 K) at 76 to 220 K/ps, with its pressure corrected to DFT's, to 45% of their starting temperature, and then to 300 K in a few ps. r²SCAN+rVV10 then relaxed each glass's atoms and volume at 0 K. Springs kept the hot anions from pairing. So fast a quench leaves more disorder than a real glass has, and the composition may really crystallise or unmix. VASP then calculated the cells in r²SCAN+rVV10 at one k-point, without spin. A cell counts as relaxed if no force is over 0.15 eV/Å. A learned potential proposes how the ions follow a strain or a field, and directions in which it slides are pinned. That can leave one cell's modulus a fifth too high. The moduli are Voigt's averages, an upper bound. Neighbours are counted within 1.32 times the cation's usual distance to its three nearest anions, and their means are over the cations. The mean bond length averages each kind of bond's median. The formation energy is from the elements' crystals and molecules, whose runs had their own cutoff and k-meshes, with no correction. The electrons' responses are plain r²SCAN's. ε∞ is from our DFT code, by perturbation theory on a 3×3×3 mesh, with the cells as VASP had relaxed them. The ions' part of κ is VASP's, with Born charges from a finite field at one k-point. The spectrum is VASP's, of independent electrons on a 3×3×3 mesh, with the empty bands raised by HSE06's shift. Tauc's line is fitted where α is 30,000 to 200,000 per cm, and no gap is given where it ends well below the cells' lowest transitions. The index is at 633 nm, from our DFT code's ε∞, with that spectrum's dispersion.", "check_against_measurements": {"summary": "Against measurements on dense films and bulk glasses of oxides and oxynitrides, this method's mean error, and its root-mean-square error in a change, were: density 1% low and 5% (45 cases); Young's modulus 18% low and 21% (29 cases); index 1% high and 3% (34 cases); dielectric constant κ 3% low and 37% (76 cases); Tauc gap 13% low and 23% (31 cases, and 1 with no value). Over amorphous materials of all sorts, they were 1% high and 2% for 50 bond lengths, and 1% high and 13% for 53 coordination numbers. No formation energy or thermal conductivity was compared. Those cases had ε∞ from VASP's finite field at one k-point, so the index and κ with our DFT code's ε∞ haven't been compared with measurements.", "properties": {"density": {"bar": "met", "least_change_taken_as_resolved": "12%"}, "Young's modulus": {"bar": "missed, with an error in a change of 21% (23% among films), against a bar of 11% and 64% for predicting no change", "least_change_taken_as_resolved": "26%"}, "refractive index": {"bar": "missed, with an error in a change of 4.1% among films, against a bar of 3.5% and 19% for predicting no change", "least_change_taken_as_resolved": "7%"}, "dielectric constant κ": {"bar": "missed, with an error in a change of 37% (45% among films), against a bar of 15% and 90% for predicting no change", "least_change_taken_as_resolved": "57%"}, "mean bond length": {"bar": "missed, with an error in a change of 2.7% among films, against a bar of 2% and 22% for predicting no change", "least_change_taken_as_resolved": "4%"}, "mean coordination number": {"bar": "missed, with an error in a change of 13% (15% among films), against a bar of 10% and 69% for predicting no change", "least_change_taken_as_resolved": "17%"}}}, "density_g_per_cm3": {"mean": 7.12, "standard_error": 0.065, "cells": 6}, "youngs_modulus_gpa": {"mean": 114.125, "standard_error": 2.605, "cells": 6}, "refractive_index": {"mean": 2.116, "standard_error": 0.011, "cells": 4}, "static_dielectric_constant": {"mean": 16.416, "standard_error": 1.018, "cells": 4}, "tauc_gap_ev": {"mean": 2.758, "standard_error": 0.057, "cells": 4}, "mean_coordination": {"mean": 5.878, "standard_error": 0.027, "cells": 6}, "mean_bond_length_angstrom": {"mean": 2.096, "standard_error": 0.002, "cells": 6}, "formation_energy_ev_per_atom": {"mean": -2.133, "standard_error": 0.014, "cells": 6}, "reuss_lower_bound_on_youngs_modulus_gpa": 97.413, "neighbours": {"Hf": {"O": {"number": 6.375, "median_distance_angstrom": 2.103}}, "In": {"O": {"number": 5.817, "median_distance_angstrom": 2.164}}, "O": {"Hf": {"number": 0.644, "median_distance_angstrom": 2.103}, "In": {"number": 0.881, "median_distance_angstrom": 2.164}, "Sn": {"number": 1.636, "median_distance_angstrom": 2.058}}, "Sn": {"O": {"number": 5.735, "median_distance_angstrom": 2.058}}}, "spectrum": {"note": "Near and below the gap it includes the defect states that so fast a quench leaves.", "photon_energy_ev": [1.8, 2.3, 2.8, 3.3, 3.8, 4.3, 4.8, 5.3, 5.8], "epsilon_2": [0.0, 0.0, 0.021, 0.143, 0.441, 0.802, 1.126, 1.386, 1.737]}, "notes_on_the_results": {"remarks": ["1 of the 6 melts showed Bragg peaks at first, and ended amorphous only when cooled again, faster.", "HSE06's highest filled and lowest empty levels at Γ, which may be a defect's, lie 2.46, 2.70, 2.84, 2.59 eV apart in the cells. It puts the six levels on each side of the gap 1.11 eV further apart, on average, than r²SCAN does.", "Tauc's line is fitted to the cells' mean r²SCAN spectrum of independent electrons, raised by that much, where α is 30,000 to 200,000 cm⁻¹. α first reaches 10,000 cm⁻¹ at 3.30 eV and 100,000 cm⁻¹ at 4.65 eV.", "The cells' own indices are 2.142, 2.125, 2.093, 2.103, and those cells' mean density is 7.201 g/cm³."]}, "run_times": ["r²SCAN response to a field in our DFT code, 4 runs (100 to 103 atoms): 33 to 51 s each on one H100."]}